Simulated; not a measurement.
{"formula": "LaSe2", "space_group": "I4/mmm", "property": "relaxed structure and formation energy", "method": {"name": "r²SCAN+rVV10", "program": "dft"}, "notes": ["A learned potential took the relaxation's first steps, and DFT finished it. No distortion of lower symmetry was looked for, except any that an order of spins or orbitals brings, so the crystal may be unstable against one.", "The hull is built from a list of measured and predicted phases of these elements, in the same method. Most of those were relaxed by a learned potential and then loosely by DFT, which in a few left the potential's cell as it was.", "The states at the Fermi level are averaged over about 0.1 eV.", "A label such as Se1 counts that element's sites, in the structure's order.", "The formation energy is relative to double hcp La and trigonal Se."], "structure": {"cell": {"a": 4.213, "c": 17.266}, "sites": [["La", "4e", 0, 0, 0.1375], ["Se", "4c", 0, 0.5, 0], ["Se", "4e", 0, 0, 0.3162]], "relaxed_in": "r²SCAN+rVV10", "before_relaxation": {"source": "a calculated one from the Alexandria database", "space_group": "I4/mmm", "cell": {"a": 4.226, "c": 17.413}, "sites": [["La", "4e", 0, 0, 0.1378], ["Se", "4c", 0, 0.5, 0], ["Se", "4e", 0, 0, 0.3162]]}}, "values": {"formation_energy_eV_per_atom": -1.99, "energy_above_hull_meV_per_atom": 53, "cohesive_energy_eV_per_atom": 5.2, "band_gap_eV": 0.0, "states_at_fermi_level_per_eV_per_atom": 0.15, "unenhanced_sommerfeld_coefficient_mJ_per_K2_per_mol_of_atoms": 0.35, "density_g_per_cm3": 6.43, "volume_Å3_per_atom": 25.54, "magnetic_order": "none", "dimensions_of_bonding": 3, "is_polar": false, "nearest_neighbours_Å": {"Se–Se": 2.98, "La–Se": 3.08}, "neighbours": {"La": "9 Se (4 at 3.08, 1 at 3.09 and 4 at 3.17 Å)", "Se1": "4 Se at 2.98 Å and 4 La at 3.17 Å", "Se2": "5 La (4 at 3.08 and 1 at 3.09 Å)"}, "lowest_mixture_of_other_formulas": [{"formula": "La10Se19", "space_group": "P4_2/n", "share_of_atoms": 0.967, "formation_energy_eV_per_atom": -2.102, "structure_is_from": "the Materials Project"}, {"formula": "Se", "share_of_atoms": 0.033}], "energy_above_that_mixture_meV_per_atom": 42}, "measured": ["Measured on LaSe2 (P21/c): band gap 1.06 eV (film, optical transmission)."], "notes_on_the_results": {"notes": ["Through its 9 Se, La shares faces with 5 La, edges with 4 La, and corners with 8 La.", "The crystal lies 53 meV per atom above another structure of this formula, one from the Materials Project in space group P2_1/c. That structure has a formation energy of −2.043 eV per atom and 26.0 Å³ per atom, and is listed with 12 atoms in its primitive cell. On its own mesh of k-points, that structure's gap is 0.7 eV in r²SCAN+rVV10 (a full calculation, which looks between those k-points, may find it up to 1 eV narrower, or closed).", "No lower state came from starting with parallel spins."], "on_the_method": {"known_error": "On compounds with a large volume per atom in our tests, it missed measured formation enthalpies by 0.06 eV per atom and volumes by 1.7% on average. Its competing phases and elements may have used any of our builds. Put on one zero, their energies agreed within 0.13 meV per atom in nine of ten, but about one magnetic run in fifty ended in another state."}}, "run_times": {"relaxation_and_ground_state": ["The learned potential PET-MAD, first guess at the structure, which DFT may not use (6 atoms): 11 s on 4 vCPUs (AMD EPYC).", "r²SCAN+rVV10 single point, 5 runs (6 atoms): from 13 s (64 k-points, spin-polarised) to 27 s (576 k-points) on 4 vCPUs (Intel Xeon), summing to 1.7 min.", "r²SCAN+rVV10 relaxation (6 atoms, 243 k-points, 5 steps): 24 s on 4 vCPUs (Intel Xeon).", "r²SCAN+rVV10 single point with band energies (6 atoms, 400 k-points, bands at 157 k-points): 11 s on 16 vCPUs (Intel Xeon).", "Together these used 12 vCPU-minutes."]}}